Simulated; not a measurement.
{"formula": "Sc2Zr3NbN6", "space_group": "C2/m", "property": "Bader charges", "method": {"name": "r²SCAN, with Bader's analysis of the density", "program": "our DFT code", "known_error": "In our tests on over 100 crystals, our DFT code's and VASP's mean charges of an element differed by 0.01 e in the median, and by about 0.3 e at most, in perchlorates, where our DFT code's match a calculation with all the electrons."}, "notes": ["A Bader charge is not an oxidation state: in a salt it's usually smaller, and in an alloy it also counts how the atoms share the space.", "Our own script averages the atoms' charges, and gives any maximum of the density on a bond between two like atoms of a non-metal or metalloid to those atoms.", "Electrons between the atoms, as in an electride, count as an atom's unless the density has a maximum there."], "structure": {"cell": {"a": 5.55, "b": 9.614, "c": 5.516, "beta": 109.63}, "sites": [["Sc", "4g", 0, 0.1666, 0], ["Zr", "2c", 0, 0, 0.5], ["Zr", "4h", 0, 0.3323, 0.5], ["Nb", "2b", 0, 0.5, 0], ["N", "4i", 0.2457, 0, 0.2519], ["N", "8j", 0.2506, 0.3315, 0.2455]], "relaxed_in": "r²SCAN", "starting_structure": "a calculated one from the Alexandria database"}, "values": {"mean_charges_e": {"Sc": 1.8, "Zr": 2.06, "Nb": 1.73, "N": -1.92}, "mean_basin_volumes_Å3": {"Sc": 8.7, "Zr": 11.1, "Nb": 12.4, "N": 12.6}}, "ground_state": {"method": "r²SCAN", "program": "our DFT code", "energy_above_hull_meV_per_atom": 54, "magnetic_order": "none"}, "run_times": {"this_property": ["Our DFT code, r²SCAN single point with Bader charges (12 atoms, 600 k-points): 13 s on 16 vCPUs (AMD EPYC)."]}}